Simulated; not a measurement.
{"formula": "AgCrGeSe3", "space_group": "Cmcm", "property": "a calculation that gave no result", "of": {"calculation": "magnetocrystalline anisotropy", "settings": {"functional": "r2SCAN", "self-consistent": false}}, "method": {"name": "magnetocrystalline anisotropy, for the crystal as relaxed in r²SCAN", "program": "dft"}, "notes": ["The remaining notes are on the crystal's structure and ground state.", "r²SCAN can choose the wrong magnetic order, or give one to a crystal that really has none."], "caution": "The crystal's structure or ground state is in some doubt; see the notes after the results.", "structure": {"cell": {"a": 3.688, "b": 14.066, "c": 10.163}, "sites": [["Ag", "4c", 0, 0.3165, 0.25], ["Cr", "4a", 0, 0, 0], ["Ge", "4c", 0, 0.666, 0.25], ["Se", "4c", 0, 0.0408, 0.25], ["Se", "8f", 0, 0.3772, 0.0157]], "relaxed_in": "r²SCAN", "starting_structure": "a calculated one from the Open Quantum Materials Database"}, "ground_state": {"method": "r²SCAN", "program": "dft", "energy_above_hull_meV_per_atom": 75, "magnetic_order": "antiferromagnetic"}, "notes_on_the_results": {"notes": ["The anisotropy is not settled, since spin–orbit coupling cants the spins or mixes the levels too strongly for second variation to hold. Second variation gives K = 0.77 MJ/m³, which isn't given as a value. Spin–orbit coupling is added to the collinear state by second variation. In r²SCAN the spin moments within atomic spheres are Cr ±2.90, Se2 ±0.07 μB. Without spin–orbit coupling, and on a rough k-mesh, the gap is about 0.8 eV. The finest k-mesh has 648 points, with 148 empty bands and a smearing of 0.05 eV.", "The remaining notes are on the crystal's structure and ground state.", "Without a U, the gap in r²SCAN of a compound with moments on an open d shell can be several times too narrow."]}, "run_times": {"this_calculation": ["r²SCAN single point with force-theorem magnetic anisotropy, 2 runs (12 atoms, 81 k-points, spin-polarised): 48 s and 2.4 min (648-point k-mesh for the non-self-consistent bands) on 16 vCPUs (AMD EPYC).", "pymatgen, Ewald sums of magnetic dipoles: 1 s on 4 vCPUs (Intel Xeon).", "Together these used 51 vCPU-minutes."]}}